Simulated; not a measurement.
{"property": "capture of carriers at a defect's level", "host": "monoclinic HfO₂", "formula": "HfO2", "space_group": "P2_1/c", "defect": "an interstitial N", "symbol": "N_i", "level": "(+1/0)", "method": "Every value is calculated by DFT, and not measured, in our plane-wave PAW DFT code. Each is under its method's name: the screened hybrid HSE06; DD-r²SCAN, which is r²SCAN with a share of 1/ε∞ = 0.22 of unscreened exact exchange; the middle-range hybrid HISS; or plain r²SCAN, whose gap is too narrow. The cell has 144 sites, on r²SCAN's lattice, with one mean-value k-point and smooth cutoffs centred on 510 eV (HSE06 and HISS) and 540 eV (DD-r²SCAN and r²SCAN). Each charge's start came from a search of many sites, shapes and spins in r²SCAN and HSE06, on an earlier build. HSE06 relaxed those starts. To find two states that a downhill path joins, one charge's structure is then given the other charge and relaxed. Each method relaxed both states at those spins, and followed each along the line through the minima, with closed shells kept unpolarised. Lower electronic states were searched for at both minima's structures, and not at the other points. The points take a looser SCF tolerance than the default, which moved a test's energy by under 0.2 meV. Where the carrier leaves its orbital on the defect, the difference of the two curves is extended as a straight line. Levels have Kumagai and Oba's correction (Phys. Rev. B 89, 195205), and count from that method's own band edges. The ions beyond the cell are added, as a second vibration that a point charge displaces, to the relaxation energies, Huang–Rhys factors, light, barriers and cross-sections. Cross-sections follow Alkauskas, Yan and Van de Walle (Phys. Rev. B 90, 075202), on each method's anharmonic curves. All take HSE06's electron–phonon coupling with the bands within 26 meV of the edge, uncorrected for the cell's charge, and a point charge's Sommerfeld factor at HSE06's harmonic mean mass. That analysis is by our own code. There is no spin–orbit coupling, dispersion term, vibrational entropy or narrowing of the gap by vibrations.", "lab_check": {"result": "This kind missed most of the marks that were set before it was compared with measurements. Only its levels passed. The figures are HSE06's, mostly for Si, Ge and GaN, and no gate oxide or silicon nitride was checked.", "levels": "Passed in HSE06 and DD-r²SCAN, and missed in the other two. 55 of 57 were found, and missed by 0.13 eV on average (10% of the gap), and by up to 0.67. DD-r²SCAN's missed by 0.13, HISS's by 0.18 and r²SCAN's by 0.28. Differences within a host missed by 0.14 eV, which is 90% of their mean size, though those over 0.2 eV had the right sign in 93% of pairs. The only three in oxides (Ga₂O₃ and ZnO) were all about 0.4 eV too shallow (34 to 71% of their depth). HSE06's gaps of GaN and AlN are 8% too narrow, and the other hybrids' 5 to 16% too wide. Oxides' gaps may be further off.", "relaxation_energies": "Missed. 20 were too large by 0.17 eV on average (53% of the measured mean), as an offset and not a factor, and the other hybrids' were larger still. In GaN about 0.07 eV of that comes from how the measured ones are defined. Changes within a host were good to 28%, and those over 0.1 eV had the right sign in 96% of pairs. Ten phonon energies were 37% too low, largely as they leave out the ions beyond the cell.", "light": "Missed. All 16 energies were too low, by 0.45 eV on average (17%; DD-r²SCAN's missed by 12% and HISS's by 11%) and by up to 1.3 in ZnO, though changes over 0.2 eV within a host all had the right sign. Ten widths in GaN were within 11% on average, but their order was unreliable.", "cross_sections": "Missed badly. 30 of 44 got a value. The 16 that release under three times their relaxation energy were off by a median factor of 10, and by up to 10⁵. The other 14 were off by a median factor of about 6,000, and by up to 10¹⁰ or more, nearly all too low, as were all 7 at attractive centres.", "barriers": "Missed. The cross-sections' own had a value for only 11, which missed by 0.02 eV on average, or as much as their size. Of the 16 classical barriers on the curves, 8 were under 0.1 eV, and the rest were 0.12 to 2.3 eV. So a high barrier or a small cross-section here doesn't show that the real capture is slow."}, "known_error": "A random sample, of 69 levels of 25 defects, was repeated in HSE06 in a cell about twice as large, at one k-point. In gaps over 2 eV the levels moved by 0.3% of the gap on average, the relaxation energies by 1.5% of their mean and the barriers by 5% of theirs. In narrower gaps those were 1.3%, 7% and 27%, the last mostly in a few cases. Cross-sections typically moved under twofold, but at worst by over 10⁵ (in Ge). By the later, fuller set of those repeats, about one in nine distances between the minima, and one in seven Huang–Rhys factors, moved by 10% or more. Searching 26 crossings in all coordinates changed their barriers by about 20% of their mean, and lowered 5 by over 0.1 eV. In a small cell, VASP's HSE06 repeated 172 sums of the two relaxation energies to 0.3% of their mean in the wider gaps, and to 0.5% in the narrower. In one more it ended in another electronic state, and was 55% higher. A barrier that rests on an extended curve is rough. Searching 61 defects again, with three times the random moves, found a lower state at 7 of their 183 stable charges (4%).", "definitions": "Q is the mass-weighted distance along the straight line from the higher charge's minimum (x = 0) to the lower's (x = 1). A charge's relaxation energy is its energy at the other's structure above its own minimum. Its phonon energy is from the cell's curvature along Q about that minimum, and its Huang–Rhys factor counts the phonons in its relaxation. A barrier on the curves is the least classical energy at which the two states meet, with the carrier at its band's edge. Tunnelling or a crossing off the line can make a real activation energy far lower, and a repulsive centre's field adds to it. Marcus's is (released − λ)²/4λ, for the mean relaxation energy λ, where the two are within twofold. A capture is inverted if it releases more than the final charge's relaxation energy. Light's energies are vertical ones, between the level and that band's edge. They're given where they lie in the gap and both charges keep the carrier on the defect, and don't show that it glows. A width is at half height, for a Gaussian. It takes one vibration along the line for all those in the cell, and so is narrower than they would give wherever soft and stiff ones both take part. A cross-section is for direct capture by many phonons alone, into one final structure, and is the coefficient over √(3kT/m), with the density-of-states mass. It leaves out capture through excited or hydrogen-like states, other vibrations, Auger capture and light, so a real one can be far larger. The carrier is taken to be in its band, though many oxides trap holes by themselves. A host's atom between the sites, with an empty site beside it, has sometimes just swung aside by about 1 Å, with its bonds whole. A small v is a vacancy.", "notes_with_values_in_HSE06_unless_they_name_another_method": ["In this host HSE06 traps a hole with no defect, about 0.11 eV from its band's edge. So a defect binds one only by as much as its level is deeper than that.", "Some of these results are doubtful; see the notes after them."], "band_gap_eV": {"HSE06": 5.72, "DD-r²SCAN": 6.58, "HISS": 6.58, "r²SCAN": 4.59}, "level_above_valence_band_eV": {"HSE06": 2.42, "DD-r²SCAN": 2.69, "HISS": 2.94, "r²SCAN": 1.53}, "distance_between_the_minima_u½Å": {"HSE06": 7.14, "DD-r²SCAN": 7.05, "HISS": 7.13, "r²SCAN": 7.02}, "longest_move_of_an_atom_Å": {"HSE06": 0.95, "DD-r²SCAN": 0.93, "HISS": 0.93, "r²SCAN": 0.93}, "part_of_each_relaxation_energy_from_ions_beyond_the_cell_eV": 0.28, "states": [{"charge": 1, "net_spin_μB": 0, "structure_in_HSE06": "One N lies between the sites, with 2 O at 1.44 to 1.48 Å and 3 Hf at 2.30 to 2.67 Å.", "relaxation_energy_eV": {"HSE06": 2.13, "DD-r²SCAN": 2.17, "HISS": 2.42, "r²SCAN": 1.68}, "phonon_energy_meV": {"HSE06": 43, "DD-r²SCAN": 42, "HISS": 46, "r²SCAN": 38}, "Huang_Rhys_factor": {"HSE06": 47.0, "DD-r²SCAN": 48.0, "HISS": 49.0, "r²SCAN": 40.0}}, {"charge": 0, "net_spin_μB": 1, "structure_in_HSE06": "One N lies 0.86 Å from a 3-fold site of O, with 1 O at 1.38 Å and 3 Hf at 2.19 to 2.76 Å.", "relaxation_is_a_rough_one_from_an_extended_curve_in": "HSE06, DD-r²SCAN, HISS and r²SCAN", "relaxation_energy_eV": {"HSE06": 4.89, "DD-r²SCAN": 5.18, "HISS": 5.56, "r²SCAN": 4.42}, "phonon_energy_meV": {"HSE06": 32, "DD-r²SCAN": 32, "HISS": 33, "r²SCAN": 31}, "Huang_Rhys_factor": {"HSE06": 150.0, "DD-r²SCAN": 150.0, "HISS": 160.0, "r²SCAN": 140.0}}], "electron_capture": {"reaction": "N_i(+1) + e⁻ → N_i(0)", "centre": "attractive", "energy_released_eV": {"HSE06": 3.3, "DD-r²SCAN": 3.89, "HISS": 3.64, "r²SCAN": 3.06}, "barrier_rests_on_an_extended_curve_in": "HSE06, DD-r²SCAN, HISS and r²SCAN", "absorbed_light_that_frees_the_carrier_eV": {"HSE06": 5.42, "DD-r²SCAN": 6.07, "HISS": 6.06}, "doubts_on_the_cross_section": "The coupling along the line is very weak, as it is where symmetry forbids it, so other vibrations, or a band just past the edge, may carry the capture. An attractive centre often captures much faster through its hydrogen-like states.", "direct_multiphonon_cross_section_at_300_K_cm²": {"HSE06": 1.3e-18, "DD-r²SCAN": 4.2e-17, "HISS": 1.8e-19, "r²SCAN": 8.9e-18}, "its_range_among_the_hybrids_in_decades": 2.4, "in_HSE06": {"coupling_eV_per_u½Å": 0.0027, "coupling_taken_at": "N_i(0)", "Sommerfeld_factor_at_300_K": 10.0, "coefficient_at_300_K_cm³_per_s": 1.2e-11, "cross_section_cm²": {"150 K": 2.4e-20, "450 K": 8.5e-18}, "its_activation_energy_near_300_K_eV": 0.14}}, "hole_capture": {"reaction": "N_i(0) + h⁺ → N_i(+1)", "centre": "neutral", "energy_released_eV": {"HSE06": 2.42, "DD-r²SCAN": 2.69, "HISS": 2.94, "r²SCAN": 1.53}, "barrier_on_the_curves_eV": {"HSE06": 0.04, "r²SCAN": 0.01}, "emitted_light_eV": {"HSE06": 0.3, "DD-r²SCAN": 0.51, "HISS": 0.52}, "doubts_on_the_cross_section": "In HSE06, DD-r²SCAN and HISS the curves cross close to the minimum at which the coupling was taken, where a coupling that is linear in the move vanishes, so the cross-section may be off tenfold or more, mostly by being too small.", "direct_multiphonon_cross_section_at_300_K_cm²": {"HSE06": 4.5e-18, "DD-r²SCAN": 1.1e-18, "HISS": 1.2e-18}, "its_range_among_the_hybrids_in_decades": 0.6, "in_HSE06": {"coupling_eV_per_u½Å": 0.0042, "coupling_taken_at": "N_i(0)", "Sommerfeld_factor_at_300_K": 1.0, "coefficient_at_300_K_cm³_per_s": 2.9e-11, "cross_section_cm²": {"150 K": 3.9e-18, "450 K": 5.3e-18}, "its_activation_energy_near_300_K_eV": 0.01}}, "agreement_between_methods": {"the_level_lies": {"in the gap's lower half": "HSE06, DD-r²SCAN, HISS and r²SCAN"}, "the_lower_barrier_on_the_curves_is": {"the hole's": "HSE06, HISS and r²SCAN", "neither, within 0.05 eV or both too high": "DD-r²SCAN"}, "the_electron's_capture_is": {"not inverted": "HSE06, DD-r²SCAN, HISS and r²SCAN"}, "the_hole's_capture_is": {"inverted": "HSE06, DD-r²SCAN and HISS", "not inverted": "r²SCAN"}, "range_of_λ_among_the_hybrids_as_percent_of_its_mean": 13}, "atoms_in_HSE06": {"orbital_that_takes_the_carrier": "By Löwdin's projections at x = 0.5 and one k-point, which can make like atoms differ, it has 54% on N1 (mostly p), 20% on O1 (mostly p) and 9% on O2 (mostly p), and 1% on the half of the atoms that is furthest from the defect.", "bonds_and_near_distances_that_change_most_Å_from_+1_to_0": ["O1–N1 1.436 → 2.506", "Hf5–N1 3.650 → 2.765", "Hf2–N1 2.299 → 2.920", "Hf3–N1 2.675 → 2.208", "Hf2–O1 2.194 → 2.046", "O1–Hf3 2.294 → 2.162"], "columns": "atom | place at x = 0, in Å from the defect's middle | move to x = 1, in Å | moments at x = 0 and 1, in μB | Bader charges likewise", "nearest_atoms": ["N1 | 0.00 0.00 0.00 | 0.23 -0.07 0.92 | 0.00 0.62 | -0.18 -0.54", "O1 | 0.17 -1.17 -0.81 | 0.31 -0.33 -0.32 | 0.00 0.05 | -0.96 -1.34", "O2 | 0.02 -0.47 1.40 | -0.33 -0.43 0.48 | 0.00 0.20 | -0.99 -0.86", "Hf1 | -1.80 0.62 1.28 | 0.01 0.02 0.06 | 0.00 0.02 | 2.74 2.73", "Hf2 | 1.58 0.28 -1.65 | -0.03 -0.13 -0.03 | 0.00 0.00 | 2.75 2.78", "O3 | -0.11 1.38 -2.05 | -0.08 -0.15 0.13 | 0.00 0.00 | -1.34 -1.36", "O4 | -0.67 2.27 0.73 | -0.06 0.05 -0.03 | 0.00 0.00 | -1.34 -1.35", "O5 | -2.50 -0.92 -0.05 | 0.10 0.05 -0.01 | 0.00 0.00 | -1.39 -1.41", "Hf3 | 1.24 -2.17 0.96 | -0.04 0.11 -0.13 | 0.00 0.01 | 2.77 2.73", "Hf4 | -1.47 -2.48 -1.24 | 0.15 0.03 -0.04 | 0.00 0.00 | 2.76 2.77", "Hf5 | 0.74 0.22 3.57 | -0.01 -0.03 0.06 | 0.00 0.02 | 2.77 2.76"]}, "curves_in_HSE06": {"columns": "x | Q in u½Å | the cell's energy in eV above its own minimum, of N_i(+1) | of N_i(0). Brackets mark a point that the curve leaves out, as one charge's electrons are changing their state there or before it, and a dash one that wasn't obtained.", "points": ["-0.39 | -2.76 | 2.604 | (5.857)", "-0.30 | -2.11 | 1.419 | (4.672)", "-0.21 | -1.47 | 0.624 | (3.876)", "-0.14 | -0.97 | 0.249 | (3.501)", "0.00 | 0.00 | 0.000 | (3.246)", "0.12 | 0.89 | 0.135 | (3.332)", "0.25 | 1.78 | 0.415 | 2.856", "0.38 | 2.68 | 0.704 | 2.074", "0.50 | 3.57 | 0.942 | 1.384", "0.62 | 4.46 | 1.134 | 0.812", "0.75 | 5.35 | 1.322 | 0.374", "0.88 | 6.24 | 1.548 | 0.096", "1.00 | 7.14 | 1.843 | 0.000", "1.15 | 8.22 | 2.312 | 0.148", "1.30 | 9.31 | 2.933 | 0.605", "1.46 | 10.43 | (3.783) | 1.402", "1.63 | 11.60 | – | 2.596"]}, "host_crystal": {"primitive_cell_Å": ["5.1136 0.0000 -0.0068", "0.0000 5.1816 0.0000", "-0.8647 0.0000 5.2237"], "supercell_matrix": [[-1, 2, -1], [1, 2, 1], [2, -1, -1]], "nearest_image_Å": 12.4, "means_over_directions_in_r²SCAN": {"optical_permittivity": 4.55, "static_permittivity": 17.6, "mean_longitudinal_optical_phonon_meV": 83}, "masses_of_one_band_and_valley_in_HSE06": {"electron": {"density_of_states": 1.6, "harmonic_mean": 1.3}, "hole": {"density_of_states": 3.1, "harmonic_mean": 2.7}}}, "notes_on_the_results": {"notes_with_values_in_HSE06_unless_they_name_another_method": ["This N_i(+1) lies 0.11 eV above the lowest that was found at that charge, and so is metastable. The level between the two charges' lowest states is at 2.53 eV from the valence band's edge.", "At the other charge's structure N_i(+1) has a lower electronic state than the one whose values are given: by 0.09 eV in HSE06 (net spin 0 μB), 0.18 eV in DD-r²SCAN (net spin 2 μB), 0.15 eV in HISS (net spin 0 μB) and 0.08 eV in r²SCAN (net spin 0 μB).", "In HSE06, DD-r²SCAN, HISS and r²SCAN an atom moves by over 0.6 Å, so one straight vibration describes the change only roughly."]}, "run_times": ["HSE06 relaxation and search for lower electronic states in our DFT code, 4 runs (145 atoms): 35 to 45 s each on one H200.", "HSE06 in our DFT code: both charges' relaxations, the points of both curves, and the searches for lower electronic states (145 atoms): 321 s on one H200.", "HSE06 relaxation of the perfect supercell, and band edges in the primitive cell, in our DFT code (144 atoms): 19 s on one H200.", "HSE06 electron–phonon couplings with the band edges in our DFT code (145 atoms): 114 s on one H200.", "DD-r²SCAN in our DFT code: both charges' relaxations, the points of both curves, and the searches for lower electronic states (145 atoms): 483 s on one H200.", "DD-r²SCAN relaxation of the perfect supercell, and band edges in the primitive cell, in our DFT code (144 atoms): 17 s on one H200.", "HISS in our DFT code: both charges' relaxations, the points of both curves, and the searches for lower electronic states (145 atoms): 397 s on one H200.", "HISS relaxation of the perfect supercell, and band edges in the primitive cell, in our DFT code (144 atoms): 49 s on one H200.", "r²SCAN in our DFT code: both charges' relaxations, the points of both curves, and the searches for lower electronic states (145 atoms): 1,552 s on 32 vCPUs (Intel Xeon).", "r²SCAN relaxation of the perfect supercell, and band edges in the primitive cell, in our DFT code (144 atoms): 20 s on 32 vCPUs (AMD EPYC)."]}